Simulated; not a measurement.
{"film": "amorphous In–Ga–Zn oxide (In:Ga:Zn = 1:3:2)", "defect": "one added F", "series": "Added F atoms in amorphous In–Ga–Zn oxide (In:Ga:Zn = 1:3:2), from site to site", "method": "Plane-wave PAW DFT in our DFT code, at the one k-point (¼, ¼, ¼) and at the film's own fixed lattice. r²SCAN found the structures, with the middle of a smooth cutoff at 330 eV in the searches and then at 540 eV. HSE06, DD-PBE0 and HISS are single points at those structures, at 510 eV. DD-PBE0 has 1/ε∞ = 0.294 of exact exchange, by the film's calculated ε∞, and HISS is a double range-separated hybrid. An even number of electrons was relaxed without spin, and then tested for a lower magnetic state in r²SCAN, but not in the hybrids. \"HSE06, relaxed\" is no single point, but has each structure converged again in HSE06. At each charge DFT relaxed starting structures about the site. Where a first round of those gave a form of the wanted sort, with an even number of electrons, a learned potential proposed more. The lowest form of that sort was taken, which needn't be the lowest in the cell. Where hops were searched, it then settled, step by step, into any lower minimum that it reaches with its charge kept, either over less than 0.2 eV or, if that minimum is no hop away, by a way no higher than its lowest hop. The film wasn't annealed about it. Only the ion F⁻ was searched, between the film's atoms or in the place of an O that it pushes out. The first starts lay within about 3.5 Å of the chosen O, and were followed wherever they relaxed to. A formation energy has the Fermi level at the same method's conduction edge, counts F from ½F₂ at rest, and has Kumagai and Oba's correction for a charge's images. The edges are from a 2×2×2 mesh through Γ. Electrons that spread over more than a quarter of the atoms are the band's, and give no value. Atoms' charges and spins, lengths and harmonic wavenumbers are r²SCAN's, the last with all but the defect's own atoms held. A free energy adds the ideal gases, those atoms' modes and an O₂'s spin states, less the chosen O's three modes for each O of the film that those atoms include or replace, and no other change in the film's vibrations or edges. To see whether the glass itself had relaxed, each of r²SCAN's forms was undone and relaxed, which can miss a gain. A form one hop away wasn't, and may include one. It's the end of a hop that was recorded, and others may end lower. In, Ga and Zn count as bonded to O, F or N within 2.65, 2.35 and 2.5 Å, and to Cl within 0.35 more. Two anions are bonded within 2.1 Å, or 2.3 with Cl. A metal's count of O leaves out an added O₂. Its bond to O is broken or made if it passes that length by 0.15 Å on both sides. Coordinates are in Å from the middle of the defect's anions, or from the O that has most of a lone hole, as are a form's distances to the chosen site and to other forms. The film's change leaves out any atom that is added or taken out, with its bonds.", "film's_making": "The film is modelled by 8 cubic, periodic and stoichiometric cells of 168 atoms, with no surface and no hydrogen of their own. A learned potential cooled each from a melt, at 10 K/ps from 1,900 to 700 K, at no pressure. r²SCAN relaxed the cells to zero pressure, though a cube keeps a shear stress of about 1 GPa, and aged them: it put a vacancy (neutral, and +2) or a proton at each O, or a hydride beside each metal atom, relaxed, undid that and relaxed again, and kept any form that was over 0.04 eV lower with no O–O or metal–metal bond. A wider search can still find lower ones. A sputtered or ALD film isn't made so, and its structure may differ.", "known_errors": "At 30 sites of ten such defects in three compositions, r²SCAN's search was repeated with up to twice the starts and other random shakes. Of their 55 forms, 51 kept their energy within 0.05 eV. The other four differed by 0.3 to 0.5 eV (20 to 35% of r²SCAN's mean gap), two each way, so a search can miss a lower form. In cells four times as large, relaxed again in r²SCAN at the lower cutoff and with no new search, 55 formation energies moved by 0.13 eV, and 39 levels by 0.12 (root mean squares; both about 9% of that gap). Those of charged added O, of two holes and of two trapped electrons moved by up to 0.5. At the same structures, 16 r²SCAN levels differed in VASP by 0.04 eV, and 47 formation energies by 0.08 (root mean squares; 3 and 6% of that gap).", "lab_check": "No energy or level of this defect in an amorphous film was compared with a measurement, so those and their trends with composition are unchecked. In crystals, the enthalpies of making ZnF₂ and GaF₃ from their metals' oxides and F₂, with O₂ given off, were compared with measured ones, at 298 K and with r²SCAN's harmonic modes. HSE06's were 2.5% off (0.05 eV for each F; a root mean square), within our bar of 0.2 eV, r²SCAN's and DD-PBE0's 3%, and HISS's 6%. HSE06's gap of amorphous InGaZnO₄ is 21% under measured ones, and DD-PBE0's and HISS's are 8 to 9% over.", "cell": {"atoms": "In12 Ga36 Zn24 O96", "side_Å": 12.89, "film's_density_g/cm³": 5.48}, "site": "cell 5, site 123, an O that was chosen at random, apart from its cell's others", "cell's_gap_eV": {"r²SCAN": 1.63, "HSE06": 2.81, "DD-PBE0": 3.96, "HISS": 3.77, "HSE06, relaxed": 2.85}, "calculated_static_permittivity_in_the_correction": 11.3, "charges": [{"charge": "−1", "starting_structures": "45", "it_is": "a fluoride ion", "its_anions": [{"atom": "F", "its_metals_(and_how_many_O_each_has)": "Ga at 1.87 Å (5 O), Zn at 2.27 Å (4 O)", "Bader_charge_e": -0.79}], "from_the_chosen_site_Å": 3.34, "film's_change": {"furthest_move": "O by 0.41 Å", "bonds_made": "1 Ga–O"}, "atoms_within_3.5_Å_xyz": "F 0.00 0.00 0.00; Ga 0.99 1.36 0.81; Zn -0.72 1.36 -1.67; O 2.51 0.22 -0.49; O -0.55 1.96 1.72; O 0.43 2.65 -0.58; O -0.72 -0.32 -2.66; Ga -1.67 -1.59 -1.82; Ga 2.60 -1.03 0.90; O 2.02 0.17 2.16; O -2.68 -1.30 -0.30; O -2.26 1.89 -0.56; O 1.47 -2.48 0.82; O -0.80 -3.04 -1.06", "its_own_atoms'_wavenumbers_cm⁻¹": [442, 240, 202], "formation_energy_eV": {"r²SCAN": -3.22, "HSE06": -3.25, "DD-PBE0": -3.8, "HISS": -3.88, "HSE06, relaxed": -3.28}, "of_which_the_images'_correction_in_r²SCAN_eV": 0.12, "to_add_for_a_free_energy_eV": {"against": "1 bar of F₂", "100 °C": 0.33, "250 °C": 0.45}}], "note_on_the_runs": "A run of rough relaxations has up to four, with the time of all and the steps of the longest.", "run_times": ["rough r²SCAN relaxations of a search, in our DFT code, 13 runs (168 to 169 atoms): 82 to 1,737 s each on 4 vCPUs (AMD EPYC, Intel Xeon).", "relaxations with a learned potential, and not DFT (169 atoms): 12 s on one shared H100.", "r²SCAN relaxation and single point, in our DFT code, 2 runs (168 to 169 atoms): 201 to 320 s each on 8 vCPUs (AMD EPYC, Intel Xeon).", "single points in HSE06, DD-PBE0, HISS, with the search for lower states, in our DFT code (169 atoms): 47 s on one H100.", "HSE06 relaxation and single point, in our DFT code (169 atoms): 29 s on one H100.", "r²SCAN force constants by finite differences, in our DFT code, 2 runs (168 to 169 atoms): 272 to 311 s each on 8 vCPUs (Intel Xeon).", "the molecule F₂ in each method, with its modes, in our DFT code (2 atoms): 341 s on 8 vCPUs (Intel Xeon).", "rough r²SCAN relaxations of a search, in our DFT code (168 atoms): 69 s on 8 vCPUs (AMD EPYC).", "single points in HSE06, DD-PBE0, HISS, with the search for lower states, in our DFT code (168 atoms): 50 s on one H200.", "HSE06 relaxation and single point, in our DFT code (168 atoms): 25 s on one H200.", "single points in r²SCAN, HSE06, DD-PBE0, HISS, with the search for lower states, in our DFT code (168 atoms): 118 s on one H200.", "single points in HSE06, with the search for lower states, in our DFT code (168 atoms): 45 s on one H100."]}